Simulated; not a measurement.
{"formula": "Ir2CuB2", "space_group": "I4/mmm", "property": "optical response and colour of a metal", "method": {"name": "r²SCAN", "program": "dft", "known_error": "In our tests on 21 metals, its reflectance near 633 nm missed the measured one by 4 percentage points in the median, but by 19 to 28 in copper, TiN and AuAl₂, and in an earlier test by 38 in VN."}, "notes": ["The spectrum is that of independent particles, without local fields or spin–orbit coupling. The free electrons' damping isn't calculated, but taken as 0.1 eV. The transitions between bands are smeared by 0.1 eV, and their lifetimes, which would smooth peaks and dips, are left out.", "A reflectance is a flat surface's at normal incidence, and the colour is that of its mirror reflection in daylight. They and ε are means over polarisations. The film is free-standing and has that mean ε, and the sunlight is AM1.5G. The sphere is far smaller than the wavelength, and a value for a range is a mean over photon energy.", "r²SCAN puts the filled d bands of Cu too high, so any transitions from them begin too low, in a true metal by some tenths of an eV.", "The lowest plasmon is taken as the first energy at which ε₁ rises through zero with an ε₂ under 2, or under 5 if that zero is sharp."], "structure": {"cell": {"a": 2.904, "c": 12.837}, "sites": [["Ir", "4e", 0, 0, 0.3714], ["Cu", "2a", 0, 0, 0], ["B", "4d", 0, 0.5, 0.25]], "relaxed_in": "r²SCAN", "starting_structure": "a calculated one from the Alexandria database"}, "values": {"unscreened_plasma_energy_of_free_electrons_eV": 4.32, "least_unscreened_plasma_energy_over_polarisations_eV": 1.36, "polarisation_of_plasmon_and_onset": "across c", "lowest_plasmon_eV": null, "interband_onset_eV": null, "reflectance_percent": {"450 nm": 51, "550 nm": 51, "633 nm": 49, "650 nm": 49}, "permittivity_at_633_nm": {"ε1": 15, "ε2": 21}, "interband_ε2": {"0.5 eV": 25, "0.75 eV": 12, "1 eV": 7.7, "1.25 eV": 11, "1.5 eV": 13, "2 eV": 21, "3 eV": 18, "5 eV": 9.5}, "colour_CIELAB": {"L*": 77, "a*": -2, "b*": -1, "C*": 2}, "sunlight_absorbed_by_an_opaque_piece_percent": 48, "daylight_through_a_10_nm_film_percent": 20, "width_of_hyperbolic_range_eV": 0.61, "absorption_of_a_small_sphere_in_water_um2_per_um3": {"400 to 700 nm": 9.8, "700 to 1350 nm": 5.5}, "mean_interband_ε2_from_800_to_2500_nm": 11}, "ground_state": {"method": "r²SCAN", "program": "dft", "energy_above_hull_meV_per_atom": 33, "magnetic_order": "none"}, "notes_on_the_results": {"notes": ["The free electrons' plasma energy is 4.32 eV (5.2 across c and 1.4 along c). The plasmon is given for light polarised across c, where the crystal conducts best. That polarisation's ε₁ first rises through zero at 1.19 eV, but with an ε₂ of 13 that is too damped to count as a plasmon. That polarisation has no plasmon up to 24 eV.", "Up to 8 eV, the mean ε₂ of the transitions between bands has local peaks of 22 at 2.3 eV and 8.9 at 7.2 eV. For light polarised across c, the ε₂ of the transitions between bands is already over 1 at 0.3 eV, the lowest energy that is looked at, so no onset is given.", "At 633 nm, depending on the polarisation, it reflects 47% across c and 53% along c, a contrast of 6 points.", "Between 0.5 and 5 eV, a small sphere of it in water absorbs with its most prominent peak at 1.11 eV, where its cross-section for each volume is 6.5 μm² per μm³ and ε is −3.0 + 13i for the polarisation that absorbs most. By 5 eV that cross-section has risen further, to 47. The sphere's plasmon needs ε₁ near −3.5 and a small ε₂.", "From 0.36 eV to 0.97 eV the crystal is hyperbolic: ε₁ is negative for one polarisation and positive for another, and in both larger in size than ε₂. The loss matters least at 0.60 eV, where ε is −68 + 29i across c and 21 + 7.4i along c. Its lower end is set by the positive ε₁, and just beyond it ε is 12 + 13i along c. Its upper end is set by the negative ε₁, and just beyond it ε is −12 + 12i across c."]}, "run_times": {"this_property": ["r²SCAN single point with independent-particle optics (5 atoms, 1,125 k-points, 59 bands, k·p interpolation between the k-points): 37 s on 4 vCPUs (AMD EPYC)."]}}